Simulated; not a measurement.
{"formula": "LaTiNbGe2", "space_group": "I-4m2", "property": "Bader charges", "method": {"name": "r²SCAN, with Bader's analysis of the density", "program": "our DFT code", "known_error": "In our tests on over 100 crystals, our DFT code's and VASP's mean charges of an element differed by 0.01 e in the median, and by about 0.3 e at most, in perchlorates, where our DFT code's match a calculation with all the electrons."}, "notes": ["A Bader charge is not an oxidation state: in a salt it's usually smaller, and in an alloy it also counts how the atoms share the space.", "Our own script averages the atoms' charges, and gives any maximum of the density on a bond between two like atoms of a non-metal or metalloid to those atoms.", "Electrons between the atoms, as in an electride, count as an atom's unless the density has a maximum there."], "caution": "The crystal's structure or ground state is in some doubt; see the notes after the results.", "values": {"mean_charges_e": {"La": 1.48, "Ti": 1.09, "Nb": 0.35, "Ge": -1.46}, "mean_basin_volumes_Å3": {"La": 21.9, "Ti": 12.7, "Nb": 20.0, "Ge": 24.6}}, "structure": {"cell": {"a": 4.134, "c": 12.152}, "sites": [["La", "2a", 0, 0, 0], ["Ti", "2c", 0, 0.5, 0.25], ["Nb", "2d", 0, 0.5, 0.75], ["Ge", "4e", 0, 0, 0.3901]], "relaxed_in": "r²SCAN", "starting_structure": "a calculated one from the Alexandria database"}, "ground_state": {"method": "r²SCAN", "program": "our DFT code", "energy_above_hull_meV_per_atom": 69, "magnetic_order": "antiferromagnetic"}, "notes_on_the_results": {"notes": ["The remaining notes are on the crystal's structure and ground state.", "Only some starts reach its moments, and DFT often gives such a metal moments that the real one lacks, so this one's may not be real.", "In its magnetic order, a distortion strains the crystal by up to 0.4%, which is averaged out in the structure that is given."]}, "run_times": {"this_property": ["Our DFT code, r²SCAN single point with Bader charges (10 atoms, 576 k-points, spin-polarised): 59 s on 16 vCPUs (AMD EPYC)."]}}